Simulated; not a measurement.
{"formula": "RbAlSiO4", "space_group": "Pna2_1", "property": "point defect", "of": {"defect": "Al on Si's site"}, "method": {"name": "r²SCAN supercell at one k-point, searched from several starting structures in PBEsol, relaxed in VASP, given its energies by single points in our DFT code, corrected for its size, and set against HSE06's band edges", "program": "VASP 6.6.1 for the supercells' structures, with our DFT code for their energies, our DFT code for the band edges and the permittivity, and pydefect 0.10.1 for the correction", "known_error": "This sort of defect wasn't checked systematically, but donors' levels deeper than 0.1 eV were 0.4 eV from measured ones on average, and anion vacancies' 0.6 eV, and localised holes were up to 0.8 eV too deep; formation energies were 0.5 eV off for Schottky and Frenkel pairs, nearly all in halides, and a like calculation of neutral oxygen vacancies was 0.8 eV off. All those tests but the oxygen vacancies' had VASP's energies for the supercells, and not our DFT code's. The cells weren't relaxed again in our DFT code, which would usually change the energies only slightly. A capture's relaxation and emission peak are more sensitive to that."}, "notes": ["Charges from +1 to −1 were calculated, in a supercell of 56 atoms whose images lie 10.2 Å apart. There, at one mean-value k-point, away from Γ, VASP relaxed eight defect structures with PBEsol, and then, with r²SCAN, the best at each charge that the defect held. A relaxation stops, often at its first step in the second functional, once it is predicted to gain under 4 meV more in the first or 8 meV in the second, and that gain is counted. One that runs out of steps may have up to 50 meV left. The size correction (after Kumagai and Oba) uses a static permittivity of 6.5 to 7.7 by axis.", "The remaining notes are on the crystal's structure and ground state.", "The gap in r²SCAN is typically 20 to 30% too narrow, by our tests."], "caution": "Some of these results are doubtful; see the notes after them.", "structure": {"cell": {"a": 8.756, "b": 9.209, "c": 5.324}, "sites": [["Rb", "4a", 0.0011, 0.2065, 0], ["Al", "4a", 0.1875, 0.5832, 0.0196], ["Si", "4a", 0.1934, 0.416, 0.52], ["O", "4a", 0.0097, 0.415, 0.5184], ["O", "4a", 0.2423, 0.9595, 0.743], ["O", "4a", 0.2429, 0.0337, 0.2237], ["O", "4a", 0.2476, 0.7564, 0.1024]], "relaxed_in": "r²SCAN", "starting_structure": "a calculated one from the Materials Project"}, "values": {"host_band_gap_eV": 6.25, "stable_charges": [0, -1], "further_charges_may_be_stable": true, "transition_levels": [{"charges": "0/-1", "above_valence_band_eV": 2.38, "below_conduction_band_eV": 3.87, "kind": "hole localised at the defect"}], "formation_energy_with_fermi_level_at_valence_band_top_eV": {"0": 1.07, "-1": 3.45}, "formation_energy_with_fermi_level_in_mid_gap_eV": 0.33, "growth_for_these_energies": {"favours_the_defect": "most", "chemical_potentials_from_elements_at_0_K_eV": {"Al": -6.66, "Si": -7.83}, "in_equilibrium_with": ["O₂ gas at 1000 K and 1 bar", "solid RbAlO₂ from OQMD", "solid RbAl₁₁O₁₇ from the Materials Project"]}, "opposite_growth": {"chemical_potentials_from_elements_at_0_K_eV": {"Al": -1.95, "Si": 0.0}, "in_equilibrium_with": ["elemental Si", "solid Rb₂Si₂O₅ (structure by analogy)", "solid RbAlSi₂O₆ (structure by analogy)"], "adds_to_formation_energy_eV": 3.13}, "unpaired_electrons": {"0": 1, "-1": 0}, "capture_of_a_carrier": {"charge_before": 0, "captures": "electron", "zero_phonon_line_eV": 3.87, "relaxation_energy_eV": 1.46, "mean_phonon_energy_meV": 70, "huang_rhys_factor": 21.1, "classical_barrier_to_nonradiative_capture_eV": 0.99, "emission_peak_if_radiative_eV": 2.4, "emission_width_at_300_K_eV": 0.8}}, "ground_state": {"method": "r²SCAN", "program": "our DFT code", "energy_above_hull_meV_per_atom": 0, "magnetic_order": "none"}, "notes_on_the_results": {"notes": ["Aligned by the mean electrostatic potential, HSE06's valence-band top lies 0.83 eV below r²SCAN's, and its conduction-band bottom 0.22 eV above r²SCAN's, whose gap is 5.20 eV with the supercell's settings. Unless it is said below, a deep level stays put while those edges move, so its depth changes by that edge's shift.", "The formation energies and levels are from single points in our DFT code with r²SCAN, at the same k-point, on the structures that VASP relaxed: the perfect cell's and the defect's at charges of +1, 0 and −1, and also as the trapped hole distorts it. The elements' energies are our DFT code's too, as the chemical potentials are. The structures, the spins, the orbitals that decide which states count and the relaxation that follows a capture are VASP's. So are r²SCAN's own gap and band edges above, and the energy by which the perfect crystal traps a carrier, which therefore compares only roughly with the energies here.", "At the level (0/−1) the hole is localised on a single O (one with 2 Al and 3 Rb neighbours). Its energy is taken from the orbital that it empties, in the distorted cell with that orbital filled, since r²SCAN would spread it out, and moves with the valence-band top from r²SCAN to HSE06. It isn't known whether the defect can turn positive, since no starting structure put a second hole into the first one's distortion.", "At a charge of −1, it has 4 O at 1.74 Å, where Si had 4 O at 1.62 Å. At a charge of 0 the defect has the localised hole. 79% of its orbital is on one O, with 8% on another O nearby. The first O's 2 bonds to Al, of 1.69 to 1.73 Å, lengthen by 0.10 Å, and its 3 bonds to Rb, of 3.13 to 3.35 Å, change by between −0.04 and +0.31 Å. The O moves 0.23 Å relative to those neighbours.", "At a charge of 0 the defect can capture an electron from the conduction-band bottom, which frees 3.87 eV. The atoms then move, by 4.2 amu^½ Å in mass-weighted distance, and give 1.46 eV to phonons, so the emission peaks at 2.40 eV. Of that relaxation, 0.53 eV is the correction for the cell's size, mostly for the ions' polarisation beyond it. The motion and its forces are only those within the cell. By the forces that set off that motion, the phonons' mean energy is 70 meV, and so the Huang–Rhys factor is 21. That makes the band 0.75 eV wide at half its height in the cold, and 0.80 eV at 300 K. The two states' parabolas cross 0.99 eV up, which is the classical barrier to capture without light. Any error in HSE06's gap passes into these energies. Stiff modes rule the phonons' mean energy, so the Huang–Rhys factor is a lower bound. In our tests in GaN, this method's emission peaks were 0.15 to 0.9 eV too low.", "At a charge of +1 at least one starting structure didn't settle, or rearranged the whole cell, and is left out.", "By this method a hole also traps itself in the perfect crystal, by 1.07 eV, so no more than the rest of its depth binds it to the defect.", "O₂ is taken as no richer than at 1000 K and 1 bar, and all else is at 0 K. With the Fermi level less than 2.80 eV below the conduction-band bottom its energy is below zero, so it would form until it had pushed the Fermi level back.", "Only the nearest neighbours are listed, so longer bonds may be left out. HSE06 often makes so wide a gap too narrow, by a few tenths of an eV or, in the widest, by over 2 eV, so levels may lie further from one edge or both than is given, and one just inside the true gap may be missed. The edges' error also passes into the formation energies of charged states, and of those with a shallow or localised carrier."]}, "run_times": {"this_property": ["Our DFT code, r²SCAN single point (28 atoms, 24 k-points): 16 s on 4 vCPUs (AMD EPYC).", "Our DFT code, HSE06 single point with band energies (28 atoms, 18 k-points, bands at 1 k-point): 2.0 min on 16 vCPUs (AMD EPYC).", "Our DFT code, r²SCAN single point with band energies (28 atoms, 54 k-points, bands at 4 k-points): 26 s on 4 vCPUs (AMD EPYC).", "Our DFT code, r²SCAN DFPT Γ-point phonons, permittivity and Born charges with their ground state (28 atoms, 24 k-points, further k-points of its own for the field's response): 70 s on 16 vCPUs (AMD EPYC).", "pydefect, finite-size charge corrections, 18 runs: 2 to 4 s each on 4 vCPUs, summing to 39 s.", "Our DFT code, r²SCAN single point, 5 runs (56 atoms, 1 k-point): from 14 s to 41 s (spin-polarised, charged cell) on 4 vCPUs (Intel Xeon), summing to 2.1 min.", "Our DFT code, r²SCAN single point with band energies (28 atoms, 54 k-points, bands at 12 k-points): 38 s on 4 vCPUs (Intel Xeon).", "Its runs, timed or not, include those on the perfect crystal, and any on an element, but not those behind its hull of competing phases."]}}